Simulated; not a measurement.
{"fragment": "Al(CH3CH(CH2)CH3)Cl", "formula": "AlC4H9Cl", "abbreviations": {"CH3CH(CH2)CH3": "isobutyl, C4H9"}, "face": "CoAl(110)", "about": "Part of a network of reactions for the thermal atomic layer deposition of CoAl on itself. The slab was cut from the crystal at rev-vdW-DF2's lattice (a = 2.839 Å), and is 6.2 Å thick, with its lowest 50% of atoms held and Al and Co outermost. It's the face that NiAl and RhAl have lowest in rev-vdW-DF2, and its surface energy is 5% above that of CoAl's own lowest, (210), at the middle of the film's range of chemical potentials. In rev-vdW-DF2's tests of this slab with Cl, CO and an adatom, a finer k-mesh than the energies' moved an energy of adsorption by up to 0.02 eV (0.8%), a wider cell (where the site was the same) by 0.006 eV (0.3%), and more held layers by 0.04 eV (1.9%), where the percentages are of those energies' mean size. The clean slab has no moment in rev-vdW-DF2, but r²SCAN+rVV10 has a magnetic state that is 41 meV an atom lower, which isn't used.", "method": "Plane-wave PAW DFT. rev-vdW-DF2 made the structures and vibrations, from starts that learned potentials proposed, and r²SCAN+rVV10, optB88-vdW and RPBE are single points on those structures. optB88-vdW is close kin to rev-vdW-DF2, so their agreement shows little, and RPBE has no dispersion, so it binds large fragments too weakly. A star marks what is adsorbed. Each fragment is alone in its cell on a clean face, where a film that grows is crowded and rough. Energies are electronic, with no zero-point energy unless they say so. The slab is Al32Co32, with its lowest 32 atoms held, in a cell of 0.91 nm² by 25 Å, with a dipole correction. Its k-mesh is 2×2 shifted for structures and 3×3 shifted for energies, which are extrapolated from a Gaussian smearing of 0.2 eV. Each energy had a search for lower electronic states. rev-vdW-DF2's also tested for a magnet, and the other methods have spin only where it found one. Free molecules and solids were relaxed in rev-vdW-DF2 too, in cells and meshes of their own, and each method has one cutoff for them and the slab. Atoms count as bonded within 1.22 times the sum of their covalent radii plus 0.1 Å, and hollows of different stacking aren't told apart. Wavenumbers are with the slab held still, so by the reduced mass the stretch of a bond to one of its atoms is too low, by up to about half where that atom is much the lighter.", "search": "The learned potential PET-MAD relaxed 112 starts, which were made by docking it at random sites. It then tried 96 changes to the lowest. Another learned potential relaxed 144 more starts. DFT relaxed 5 of the proposed structures.", "known_errors": ["Against 9 binding energies of H, O and small molecules on Ru, Rh and Ir, derived from measurements, the mean absolute error was 0.33 eV (29% of the mean size) in rev-vdW-DF2, 0.49 (43%) in r²SCAN+rVV10, 0.33 (29%) in optB88-vdW and 0.29 (25%) in RPBE. In rev-vdW-DF2, all of them were too strong. RPBE's error is mostly that of NH₃ and two alkanes, which it binds too weakly or not at all. In rev-vdW-DF2, 7 differences between them of over 0.2 eV (0.61 on average) were 25% off, and 100% had the right sign. So rev-vdW-DF2 missed our pass mark (0.2 eV and 25%, with differences under 50% off and 85% right in sign). Trends between faces are barely tested. No measured case had a halogen, a precursor or a large ligand, or was on Mo or a compound.", "In all 26 whole reactions that were checked against tabulated enthalpies (of metal halides, carbonyls and RuO₄), all four methods put the way from the gaseous precursor to the film too far uphill, by a mean 1.6 to 1.9 eV a molecule (47% to 57% of the mean size). Their spread doesn't show this error, and how it's shared among the steps is unknown.", "A random 75 early fragments were searched again, about three times as hard and from another seed. In rev-vdW-DF2 that found a state over 0.1 eV lower (3% of a mean formation energy) in 6 of them, by at most 0.8 eV. The larger ones among them had had about 50 to 65 starts on PET-MAD, where later ones have 112."], "first_starts_that_became_something_else_on_PET-MAD": {"Al(CH3CH(CH2)CH3)* + Cl*": 30}, "formation_energy_eV": {"reaction": "Al(solid) + 4 CH4(g) + HCl(g) → Al(CH3CH(CH2)CH3)Cl* + 4 H2(g)", "rev-vdW-DF2": -0.45, "r²SCAN+rVV10": -0.38, "optB88-vdW": -0.64, "RPBE": 1.14, "range": "1.78 eV, 273% of their mean size (0.26 eV without RPBE)", "signs": "differ, but only by RPBE's"}, "in_rev-vdW-DF2": {"bonded": "Al to 2 Al and 1 Co; Cl to 1 Co", "bonds_to_the_slab_Å": {"Al1–Co(s)": [2.25], "Al1–Al(s)": [3.03, 3.07], "Cl15–Co(s)": [2.45]}, "own_bonds_Å": {"Al1–C2": 1.98, "C2–C5": 1.54, "C5–C7": 1.53, "C5–C11": 1.53, "Al1–Cl15": 2.27}, "bader_charge_e": 0.49, "bader_charges_e": {"Al1": 1.95, "C2": -0.68, "C5": 0.07, "C7": 0.02, "C11": 0.03, "Cl15": -0.76}, "work_function_eV": {"clean": 5.0, "with_it": 4.67}, "d_band_centre_of_the_bonded_atoms_when_clean_eV": -0.72, "largest_move_of_a_slab_atom_Å": 0.15, "wavenumbers_cm-1": "32 43 59 63 69 96 143 157 188 214 244 276 345 349 379 428 602 651 800 894 931 938 990 1033 1126 1154 1173 1294 1297 1346 1364 1383 1424 1436 1445 1449 2684 2894 2907 2925 2957 2965 2988 2993 2994", "poses_and_their_eV_above_it_on_the_structures_mesh": [["Al to 2 Al and 1 Co; Cl to 1 Co", 0.0], ["Al to 2 Al and 1 Co; Cl to 1 Co", 0.06], ["Al to 2 Al and 1 Co; Cl to 1 Co", 0.09]], "structure_Å": "Al1 0.00 0.00 2.00; C2 0.43 1.05 3.62; H3 0.55 0.40 4.50; H4 -0.48 1.65 3.80; C5 1.65 1.96 3.42; H6 1.67 2.31 2.36; C7 2.95 1.18 3.65; H8 3.84 1.80 3.44; H9 3.01 0.84 4.70; H10 3.01 0.28 3.01; C11 1.60 3.21 4.29; H12 0.69 3.80 4.08; H13 2.47 3.86 4.10; H14 1.59 2.95 5.36; Cl15 -1.25 -1.86 2.39; Al(s) 1.18 -1.95 -0.06; Al(s) -2.17 0.42 -0.07; Co(s) 0.31 0.37 -0.20; Co(s) -1.33 -1.94 -0.05"}, "run_times": ["a search for a fragment's poses with the learned potential PET-MAD (79 atoms): 844 s on 16 vCPUs (Intel Xeon).", "relaxations with a learned potential, and not DFT (79 atoms): 38 s on one shared H100.", "rev-vdW-DF2 relaxation of a slab, 6 runs (64 to 79 atoms): 17 to 303 s each on 16 vCPUs (AMD EPYC, Intel Xeon).", "rev-vdW-DF2 single point on a slab, with a search for lower electronic states, 3 runs (64 to 79 atoms): 11 to 428 s each on 16 vCPUs (AMD EPYC, Intel Xeon).", "r²SCAN+rVV10 single point on a slab, with a search for lower electronic states, 2 runs (64 to 79 atoms): 66 to 276 s each on 16 vCPUs (AMD EPYC, Intel Xeon).", "optB88-vdW single point on a slab, with a search for lower electronic states, 2 runs (64 to 79 atoms): 23 to 72 s each on 16 vCPUs (AMD EPYC, Intel Xeon).", "RPBE single point on a slab, with a search for lower electronic states, 2 runs (64 to 79 atoms): 18 to 44 s each on 16 vCPUs (AMD EPYC, Intel Xeon).", "rev-vdW-DF2 force constants of an adsorbate by finite differences in the DFT code, 3 runs (79 atoms): 306 to 1,594 s each on 16 vCPUs (AMD EPYC, Intel Xeon)."]}